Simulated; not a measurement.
{"formula": "BaGe2O5", "space_group": "Cmce", "property": "a calculation that gave no result", "of": {"calculation": "the study of a defect in HSE06", "settings": {"put": "Er", "on": "Ba"}}, "method": {"name": "the study of a defect in HSE06, for the crystal as relaxed in r²SCAN", "program": "VASP 6.6.1"}, "notes": ["The remaining notes are on the crystal's structure and ground state.", "The measured crystal that matches it was made under high pressure, and may be only metastable at normal pressure.", "The gap in r²SCAN is typically 20 to 30% too narrow, by our tests."], "structure": {"cell": {"a": 5.546, "b": 9.874, "c": 14.359}, "sites": [["Ba", "8f", 0, 0.1629, 0.0806], ["Ge", "8f", 0, -0.0041, 0.359], ["Ge", "8f", 0, 0.1721, 0.8176], ["O", "8e", 0.25, 0.2536, 0.25], ["O", "8f", 0, -0.0055, 0.2386], ["O", "8f", 0, 0.1676, 0.3989], ["O", "16g", 0.2437, 0.0903, 0.9063]], "relaxed_in": "r²SCAN", "starting_structure": "a measured one from the Crystallography Open Database"}, "ground_state": {"method": "r²SCAN", "program": "our DFT code", "energy_above_hull_meV_per_atom": 29, "magnetic_order": "none"}, "notes_on_the_results": {"notes": ["Not enough of the hybrid's runs finished soundly to give an energy."]}, "run_times": {"this_calculation": ["Our DFT code, r²SCAN single point (32 atoms, 32 k-points): 18 s on 4 vCPUs (AMD EPYC).", "Our DFT code, HSE06 single point (32 atoms, 32 k-points): 2.7 min on 16 vCPUs (AMD EPYC).", "Our DFT code, r²SCAN single point with band energies (32 atoms, 54 k-points, bands at 4 k-points): 33 s on 4 vCPUs (AMD EPYC).", "Our DFT code, r²SCAN DFPT Γ-point phonons, permittivity and Born charges with their ground state (32 atoms, 50 k-points, further k-points of its own for the field's response): 3.4 min on 16 vCPUs (AMD EPYC).", "pydefect, finite-size charge corrections, 16 runs: 2 to 5 s each on 4 vCPUs (AMD EPYC), summing to 46 s."]}}